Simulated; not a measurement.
{"material": "amorphous SiO₂/largely crystalline HfO₂ with an oxide layer of 50% Po and 50% Y, at 3.6×10¹⁴ cations/cm²", "family": "thinner and thicker dipole layers between amorphous silica and largely crystalline hafnia", "design": {"dopant": "Y", "codopant": "Po", "share": 50, "cations": 4}, "added_cations_1e14_per_cm2": {"Po": 1.81, "Y": 1.81}, "method": "Learned potentials made this structure. NEP89 quenched the two films, and PET-MAD relaxed them, and then, with every mass set to 25 u, melted the middle of the stack at 5000 K, held it at 3200 K for 4.5 ps, cooled it to 1400 K in 9 ps and then to 100 K, and relaxed it. r²SCAN at 500 eV (PAW, Γ point, dipole correction) then relaxed it for up to 12 steps, towards 0.12 eV/Å. Atoms tagged 0 stayed where the potentials put them, and those tagged 2 moved as one body. The undoped stacks' and crystalline oxides' values were calculated beforehand in the DFT code, with the same PAW files. A threshold shift is the vacuum step of a blank, which is the same stack with a layer of HfO₂, less this stack's. The blank's layer has as many cations as this one. What HSE06 adds to the blank is taken from a blank with eight. No cell was tested for whether bonds still join the silica to the hafnia.", "check_against_measurements": "At this dose the method failed its check. With La, Al and Y, mean shifts from the blank were 0.165 V off, where predicting no shift gives 0.166, though the three came out in the measured order. From the stack with no layer, which wasn't the check's zero, they were 0.05 V off. The measured values were interpolated or scaled from other doses, and the other elements and quantities are unchecked at this one. No measured shift was compared for Po. Measured with Y alone, in other stacks: −0.14 V for 0.1 nm of its oxide, and −0.22 V for 0.7 nm (Zheng et al., IEEE Transactions on Electron Devices, 2022).", "limits": "There is no silicon channel, gate metal or fixed charge, and the layer was put at the interface by hand. The potentials have no explicit long-range electrostatics. PET-MAD's energies favour large dipoles more than r²SCAN's do, so it probably exaggerates differences between layers. The slab's free faces can set its gap. The melt's height is fixed by an assumed volume for each oxide, which the added thickness mostly repeats.", "note": "This is one small glass. Its step scatters from glass to glass by 0.6 to 1.2 V, depending on the layer, so only the mean of many is a prediction. A state's shares are as the DFT code divides it among the atoms, and another division would give other shares.", "zero_of_the_shifts": "The blank only adds HfO₂ to HfO₂, which should shift nothing, yet its vacuum step lies 0.21 ± 0.05 V from that of the stack with no layer, for an unknown cause. So the zero of these shifts is unsure by about that much, and those from the blank were mostly more negative than the measured ones.", "threshold_shift_of_all_cells_V": {"mean": -0.517, "standard_error": 0.073, "cells": 127, "mean_from_the_stack_with_no_layer": -0.297}, "r2SCAN": {"vacuum_step_hafnia_less_silica_eV": -0.538, "slab_gap_eV": 2.908, "highest_filled_state_shares": {"O": 0.95, "Si": 0.0, "Hf": 0.05, "Po": 0.0, "Y": 0.0}, "lowest_empty_state_shares": {"O": 0.46, "Si": 0.02, "Hf": 0.06, "Po": 0.44, "Y": 0.01}, "threshold_shift_V": -1.033, "largest_force_left_eV_per_angstrom": 0.117, "dopants": {"Po": {"effective_coordination_number": 3.87, "oxygen_bond_angstrom": 2.074, "share_of_its_oxygens_on_Si": 0.29, "share_of_its_oxygens_on_Hf": 0.71}, "Y": {"effective_coordination_number": 4.96, "oxygen_bond_angstrom": 2.255, "share_of_its_oxygens_on_Si": 0.36, "share_of_its_oxygens_on_Hf": 0.73}}, "Si_O_Si_bridges": 45, "oxygens_on_one_Si": 6, "O_O_bonds": 0}, "structure_from_the_learned_potentials": {"cell_angstrom": [10.5, 10.5, 28.0], "elements": "O O O O O Si Si O O O O O O O Si O O Si O O O Si Si Si Si O O Si O O O Si O Si O O O O O O O Si O O O Si O Si O O Si Si O O Si O Si O O Si Si O O O Si O Si O O Si O Si Hf Hf Hf Hf Hf O O O O Hf O O Hf O Hf Hf Hf O O O O Hf O Hf O O O O O O O O O O O O O O O Hf Hf O Hf O Hf O O O Hf O Hf O O O O Hf O Hf O Hf Hf Hf O O O O O O O O O Hf Po Y O O O O O O Y O Po", "tags": "11101111001111100001111010001011000001101101100001000001001011000110000121212121212221212211122211122221221121121221221211112211111121221221221111111111111", "positions_angstrom": [[2.522, 9.318, 13.857], [2.676, 8.875, 11.022], [2.124, 4.83, 10.154], [6.349, 4.383, 5.838], [6.951, 8.999, 9.337], [4.036, 5.84, 13.194], [1.821, 4.208, 11.605], [4.763, 6.511, 11.874], [3.03, 7.819, 6.191], [0.044, 4.913, 8.569], [10.438, 0.175, 10.148], [8.231, 3.234, 12.244], [9.485, 10.182, 15.412], [6.683, 4.982, 11.442], [3.327, 9.533, 12.438], [4.617, 9.996, 6.359], [5.6, 1.878, 5.845], [1.66, 4.864, 8.625], [2.139, 3.711, 7.593], [3.894, 6.844, 14.43], [7.266, 7.606, 11.542], [6.811, 3.396, 11.49], [2.527, 9.371, 9.452], [7.954, 4.515, 6.103], [6.182, 6.459, 11.067], [3.749, 8.804, 8.539], [10.024, 2.492, 7.524], [2.183, 3.877, 5.972], [6.711, 2.825, 9.972], [4.959, 3.397, 7.918], [10.432, 9.488, 12.698], [9.678, 3.018, 11.578], [3.728, 3.622, 5.542], [8.817, 10.15, 6.239], [9.662, 0.844, 5.507], [1.021, 2.878, 5.377], [1.15, 9.013, 8.537], [5.808, 2.46, 12.373], [6.215, 6.546, 9.433], [2.187, 6.271, 8.03], [0.239, 4.174, 12.09], [3.048, 1.495, 10.778], [5.723, 0.973, 8.317], [9.364, 8.417, 9.922], [2.575, 0.508, 9.582], [6.803, 7.678, 8.389], [1.872, 5.429, 5.563], [10.202, 9.527, 9.021], [5.679, 7.827, 7.22], [3.403, 0.648, 12.096], [5.149, 3.364, 6.29], [10.038, 2.383, 5.896], [9.385, 9.998, 7.74], [8.171, 4.303, 7.718], [5.798, 0.552, 6.735], [4.241, 2.345, 10.139], [9.48, 3.697, 8.466], [8.848, 3.365, 5.356], [10.054, 1.564, 12.197], [4.233, 8.568, 7.025], [7.924, 8.802, 10.635], [9.442, 3.101, 9.978], [7.244, 10.468, 6.355], [8.555, 5.945, 5.586], [9.135, 7.288, 6.305], [2.078, 2.627, 11.412], [5.433, 2.371, 9.074], [8.223, 7.359, 7.664], [0.26, 7.228, 6.483], [1.817, 6.752, 6.518], [8.934, 8.699, 5.504], [9.84, 0.027, 11.666], [0.909, 1.321, 22.208], [5.077, 4.864, 18.437], [3.503, 3.071, 21.123], [10.404, 8.404, 18.481], [8.752, 6.571, 21.099], [3.715, 3.075, 18.924], [2.387, 4.82, 20.827], [2.135, 3.31, 15.129], [7.632, 4.822, 20.815], [2.708, 2.845, 17.047], [4.874, 3.075, 22.596], [7.316, 10.065, 22.633], [6.168, 1.319, 22.219], [6.276, 10.123, 18.274], [3.504, 6.573, 21.12], [7.725, 6.583, 17.393], [8.75, 10.071, 21.098], [2.061, 3.069, 22.644], [9.184, 5.126, 16.81], [1.077, 6.578, 18.345], [1.293, 8.646, 16.702], [6.169, 4.821, 22.216], [10.118, 3.071, 22.574], [0.913, 4.818, 22.209], [5.012, 4.648, 13.774], [1.493, 1.343, 17.179], [9.098, 8.026, 16.789], [4.914, 1.327, 20.637], [4.914, 8.321, 20.636], [7.317, 6.571, 22.63], [2.059, 6.571, 22.636], [1.201, 9.775, 19.01], [7.633, 8.32, 20.812], [10.161, 1.324, 20.618], [6.29, 6.599, 18.846], [3.802, 8.428, 16.89], [10.161, 8.325, 20.619], [1.026, 4.029, 17.35], [3.652, 4.925, 16.971], [6.17, 8.318, 22.214], [0.463, 4.303, 15.447], [7.317, 3.072, 22.632], [0.913, 8.322, 22.207], [3.767, 6.655, 18.865], [3.502, 10.074, 21.119], [4.873, 10.074, 22.591], [6.474, 8.08, 16.749], [2.058, 10.072, 22.64], [2.38, 10.157, 17.561], [9.024, 6.594, 19.001], [5.214, 1.302, 18.557], [3.858, 10.078, 19.006], [10.12, 6.572, 22.574], [4.873, 6.573, 22.596], [8.912, 3.414, 18.803], [5.141, 8.309, 18.496], [8.867, 9.717, 18.791], [2.517, 6.7, 16.932], [4.098, 1.287, 16.871], [10.262, 4.947, 18.589], [8.75, 3.072, 21.099], [7.892, 3.366, 17.034], [2.385, 1.323, 20.824], [10.161, 4.819, 20.621], [6.546, 2.716, 15.189], [2.388, 8.325, 20.826], [4.911, 4.826, 20.636], [9.318, 3.081, 15.314], [10.117, 10.077, 22.573], [7.632, 1.32, 20.821], [8.024, 1.326, 16.732], [7.905, 9.731, 16.97], [8.257, 1.166, 14.628], [0.517, 8.705, 14.608], [2.657, 5.073, 12.682], [4.838, 9.144, 12.795], [1.131, 6.216, 15.422], [6.577, 4.982, 16.909], [6.772, 10.173, 15.142], [8.218, 10.164, 11.48], [4.975, 8.733, 14.856], [6.244, 2.996, 18.343], [4.853, 2.692, 14.142]]}, "structure_after_r2SCAN": {"cell_angstrom": [10.5, 10.5, 28.0], "elements": "O O O O O Si Si O O O O O O O Si O O Si O O O Si Si Si Si O O Si O O O Si O Si O O O O O O O Si O O O Si O Si O O Si Si O O Si O Si O O Si Si O O O Si O Si O O Si O Si Hf Hf Hf Hf Hf O O O O Hf O O Hf O Hf Hf Hf O O O O Hf O Hf O O O O O O O O O O O O O O O Hf Hf O Hf O Hf O O O Hf O Hf O O O O Hf O Hf O Hf Hf Hf O O O O O O O O O Hf Po Y O O O O O O Y O Po", "tags": "11101111001111100001111010001011000001101101100001000001001011000110000121212121212221212211122211122221221121121221221211112211111121221221221111111111111", "positions_angstrom": [[2.586, 9.171, 13.726], [2.625, 8.835, 10.936], [2.108, 4.843, 10.15], [6.349, 4.383, 5.838], [6.961, 8.991, 9.35], [4.09, 5.729, 13.15], [1.845, 4.161, 11.573], [4.831, 6.452, 11.869], [3.03, 7.819, 6.191], [0.044, 4.913, 8.569], [10.412, 0.245, 10.054], [8.27, 3.182, 12.201], [9.477, 10.08, 14.95], [6.775, 4.954, 11.388], [3.314, 9.479, 12.308], [4.617, 9.996, 6.359], [5.6, 1.878, 5.845], [1.66, 4.864, 8.625], [2.139, 3.711, 7.593], [3.903, 6.728, 14.39], [7.325, 7.568, 11.535], [6.861, 3.362, 11.422], [2.516, 9.372, 9.406], [7.954, 4.515, 6.103], [6.237, 6.422, 11.05], [3.749, 8.804, 8.539], [10.024, 2.492, 7.524], [2.183, 3.877, 5.972], [6.767, 2.84, 9.883], [4.959, 3.397, 7.918], [10.595, 9.383, 12.431], [9.727, 2.977, 11.574], [3.728, 3.622, 5.542], [8.817, 10.15, 6.239], [9.662, 0.844, 5.507], [1.021, 2.878, 5.377], [1.15, 9.013, 8.537], [5.86, 2.38, 12.233], [6.227, 6.541, 9.423], [2.187, 6.271, 8.03], [0.286, 4.116, 12.169], [3.049, 1.469, 10.712], [5.723, 0.973, 8.317], [9.384, 8.418, 9.922], [2.587, 0.505, 9.503], [6.803, 7.678, 8.389], [1.872, 5.429, 5.563], [10.202, 9.527, 9.021], [5.679, 7.827, 7.22], [3.341, 0.615, 12.037], [5.149, 3.364, 6.29], [10.038, 2.383, 5.896], [9.385, 9.998, 7.74], [8.171, 4.303, 7.718], [5.798, 0.552, 6.735], [4.264, 2.334, 10.132], [9.48, 3.697, 8.466], [8.848, 3.365, 5.356], [10.109, 1.516, 12.174], [4.233, 8.568, 7.025], [7.945, 8.79, 10.639], [9.509, 3.106, 9.981], [7.244, 10.468, 6.355], [8.555, 5.945, 5.586], [9.135, 7.288, 6.305], [2.034, 2.592, 11.285], [5.449, 2.372, 9.063], [8.223, 7.359, 7.664], [0.26, 7.228, 6.483], [1.817, 6.752, 6.518], [8.934, 8.699, 5.504], [9.91, 0.0, 11.582], [1.023, 1.23, 21.72], [5.192, 4.774, 17.97], [3.617, 2.98, 20.635], [10.544, 8.263, 18.011], [8.866, 6.48, 20.612], [3.817, 2.962, 18.456], [2.501, 4.729, 20.34], [2.236, 3.196, 14.696], [7.746, 4.731, 20.327], [2.745, 2.752, 16.641], [4.988, 2.984, 22.108], [7.43, 9.974, 22.145], [6.282, 1.228, 21.731], [6.384, 10.041, 17.829], [3.618, 6.482, 20.632], [7.834, 6.493, 16.915], [8.864, 9.98, 20.611], [2.174, 2.978, 22.156], [9.279, 5.038, 16.328], [1.198, 6.449, 17.834], [1.412, 8.516, 16.287], [6.283, 4.73, 21.728], [10.232, 2.98, 22.087], [1.027, 4.727, 21.722], [5.056, 4.528, 13.664], [1.582, 1.214, 16.714], [9.247, 7.913, 16.262], [5.027, 1.236, 20.15], [5.028, 8.23, 20.148], [7.431, 6.48, 22.143], [2.173, 6.48, 22.149], [1.309, 9.659, 18.551], [7.747, 8.229, 20.324], [10.274, 1.233, 20.13], [6.411, 6.522, 18.381], [3.921, 8.394, 16.489], [10.275, 8.234, 20.132], [1.075, 3.892, 16.876], [3.753, 4.779, 16.518], [6.284, 8.227, 21.727], [0.538, 4.19, 14.956], [7.431, 2.981, 22.145], [1.026, 8.231, 21.72], [3.887, 6.566, 18.346], [3.616, 9.983, 20.631], [4.987, 9.983, 22.103], [6.598, 8.006, 16.288], [2.172, 9.98, 22.152], [2.474, 10.045, 17.111], [9.132, 6.515, 18.512], [5.325, 1.23, 18.079], [3.97, 10.032, 18.525], [10.233, 6.481, 22.086], [4.987, 6.482, 22.108], [9.028, 3.33, 18.346], [5.272, 8.234, 18.056], [8.99, 9.585, 18.298], [2.704, 6.606, 16.41], [4.245, 1.288, 16.34], [10.373, 4.876, 18.109], [8.864, 2.981, 20.612], [8.0, 3.28, 16.613], [2.499, 1.232, 20.337], [10.275, 4.728, 20.134], [6.637, 2.667, 14.907], [2.502, 8.234, 20.339], [5.025, 4.735, 20.149], [9.407, 2.956, 14.892], [10.231, 9.986, 22.085], [7.746, 1.229, 20.334], [8.137, 1.235, 16.367], [8.028, 9.651, 16.536], [8.263, 1.118, 14.275], [0.465, 8.471, 14.346], [2.72, 5.011, 12.604], [4.858, 9.105, 12.504], [1.178, 6.109, 14.967], [6.675, 4.906, 16.462], [6.748, 10.188, 14.765], [8.269, 10.146, 11.49], [5.09, 8.717, 14.561], [6.354, 2.926, 17.921], [4.898, 2.571, 14.001]]}, "run_times": ["melt and quench of 2 cells with the learned potential PET-MAD, 64 runs (155 atoms): 2,011 to 4,575 s each on 4 vCPUs (AMD EPYC, Intel Xeon).", "r²SCAN relaxation, 128 runs (155 atoms): 317 to 1,698 s each on 16 vCPUs (AMD EPYC, Intel Xeon).", "HSE06 single point, 4 runs (155 atoms): 602 to 861 s each on 16 vCPUs (AMD EPYC)."]}